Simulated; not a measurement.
{"formula": "C6H8N2O3S", "space_group": "P2_1/c", "property": "spin–orbit splittings at the band edges", "method": {"name": "r²SCAN with spin–orbit coupling", "program": "dft", "known_error": "In our tests on 11 semiconductors with no atom heavier than tellurium, r²SCAN's split-off energies were typically 5% under the measured ones (in Carrier and Wei, arXiv:cond-mat/0403409), while its gaps are usually too narrow, and its spin splittings have had only one test against measurement (Sakano et al., arXiv:1205.3005)."}, "notes": ["The bands, and so the gap, were made self-consistent with spin–orbit coupling, with no atom moved.", "The crystal has an inversion, which with time reversal keeps every level twofold, so no band's spins are split.", "Coordinates of k are in the reciprocal axes of the conventional cell.", "The remaining notes are on the crystal's structure and ground state.", "In a crystal of molecules, the gap in r²SCAN+rVV10 was typically 35 to 45% narrower than by G₀W₀ in our tests."], "structure": {"cell": {"a": 5.355, "b": 8.466, "c": 16.184, "beta": 93.95}, "sites": [["C", "4e", 0.0477, 0.1824, 0.401], ["C", "4e", 0.0991, 0.675, 0.4564], ["C", "4e", 0.1199, 0.2354, 0.5459], ["C", "4e", 0.1732, 0.7278, 0.6036], ["C", "4e", 0.1928, 0.1636, 0.4743], ["C", "4e", 0.2423, 0.6575, 0.5298], ["H", "4e", 0.0101, 0.0112, 0.3088], ["H", "4e", 0.1604, 0.6209, 0.4005], ["H", "4e", 0.1336, 0.1865, 0.2776], ["H", "4e", 0.2624, 0.7474, 0.7291], ["H", "4e", 0.3021, 0.0572, 0.3373], ["H", "4e", 0.3614, 0.0929, 0.4753], ["H", "4e", 0.4135, 0.5891, 0.5323], ["H", "4e", 0.4223, 0.6096, 0.6793], ["O", "4e", 0.1304, 0.1724, 0.703], ["O", "4e", 0.4231, 0.1323, 0.1598], ["O", "4e", 0.4825, 0.0893, 0.6259], ["N", "4e", 0.1263, 0.1062, 0.3263], ["N", "4e", 0.3258, 0.7125, 0.6747], ["S", "4e", 0.306, 0.216, 0.6391]], "relaxed_in": "r²SCAN+rVV10", "starting_structure": "a measured one from the Crystallography Open Database"}, "values": {"r²SCAN_gap_without_the_coupling_eV": 3.61, "r²SCAN_gap_with_the_coupling_eV": 3.62, "valence_top_at": "near k = (0.42, 0, −0.33)", "conduction_bottom_at": "zone-boundary point k = (0.5, 0.5, −0.5)", "valence_spin_splitting_meV": 0, "valence_spin_splitting_coefficient_α_eV_Å": 0, "conduction_spin_splitting_meV": 0, "conduction_spin_splitting_coefficient_α_eV_Å": 0}, "ground_state": {"method": "r²SCAN+rVV10", "program": "dft", "energy_above_hull_meV_per_atom": 170, "magnetic_order": "none"}, "notes_on_the_results": {"notes": ["Without the coupling, neither edge is a threefold level that lies clear of the other bands, so no split-off energy is given."]}, "run_times": {"this_property": ["r²SCAN single point, 2 runs (80 atoms): 4 s (12 k-points) and 10 s (60 k-points) on 16 vCPUs (AMD EPYC).", "r²SCAN single point with band energies, 2 runs (80 atoms, 12 k-points): 13 s (bands at 46 k-points) and 31 s (bands at 21 k-points) on 16 vCPUs.", "r²SCAN+SOC single point with band energies (80 atoms, 12 k-points, with a search for the band edges over many further k-points): 62 s on 16 vCPUs (Intel Xeon).", "Together these used 32 vCPU-minutes."]}}